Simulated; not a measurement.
{"series": "Capture at the levels of Sc_Al–v_N in wurtzite AlN", "what_changes": "the charge", "about": "These values are gathered from the members' own records, and the series may have further members that aren't given here. A pair of members is compared in the methods that have both. The methods disagree on it if two put it in opposite orders, each by more than any stated margin, and it's otherwise too close to tell if one is within that margin. Signs are counted likewise. A percentage is null where the mean size is within the margin. Agreement between methods doesn't show that they're right.", "quantities": [{"quantity": "the level above the valence band, in eV", "methods_and_checks": ["DFT, in supercells of 120 to 224 sites, with the screened hybrid HSE06, r²SCAN with 1/ε∞ of exact exchange (DD-r²SCAN), the middle-range hybrid HISS and plain r²SCAN. Each has its own band edges and its own curves, along the line between the two charges' minima. A small v is a vacancy. HSE06's levels passed their lab check, missing 55 measured ones, mostly in Si, Ge and GaN, by 0.13 eV on average (10% of the gap), while HISS's and r²SCAN's failed it. HSE06's differences within a host missed by 0.14 eV, nearly their own mean size, its only three in oxides were about 0.4 eV too shallow, and no gate oxide or silicon nitride was checked."], "members": [{"member": "(+3/+2)", "note": "It's outside the gap in r²SCAN.", "HSE06": 0.58, "DD-r²SCAN": 0.98, "r²SCAN": -0.02}, {"member": "(+2/+1)", "HSE06": 1.02, "DD-r²SCAN": 1.6, "HISS": 1.54}, {"member": "(+1/0)", "HSE06": 3.61, "DD-r²SCAN": 4.09, "HISS": 4.13, "r²SCAN": 3.02}, {"member": "(0/-1)", "HSE06": 4.23, "DD-r²SCAN": 4.71, "HISS": 4.77, "r²SCAN": 3.61}, {"member": "(-1/-2)", "HSE06": 5.1, "DD-r²SCAN": 5.73, "HISS": 5.72, "r²SCAN": 4.57}]}, {"quantity": "the mean of the two charges' relaxation energies, in eV", "methods_and_checks": ["DFT, in supercells of 120 to 224 sites, with the screened hybrid HSE06, r²SCAN with 1/ε∞ of exact exchange (DD-r²SCAN), the middle-range hybrid HISS and plain r²SCAN. Each has its own band edges and its own curves, along the line between the two charges' minima. A small v is a vacancy. These missed their lab check: 20 in HSE06, mostly in GaN, were too large by 0.17 eV on average (53% of their mean), as an offset and not a factor, though changes within a host were good to 28%."], "members": [{"member": "(+3/+2)", "HSE06": 0.97, "HISS": 1.06}, {"member": "(+2/+1)", "HSE06": 1.13, "DD-r²SCAN": 1.17, "HISS": 1.22, "r²SCAN": 1.07}, {"member": "(+1/0)", "HSE06": 0.75, "DD-r²SCAN": 0.78, "HISS": 0.8, "r²SCAN": 0.73}, {"member": "(0/-1)", "HSE06": 0.74, "DD-r²SCAN": 0.79, "HISS": 0.8, "r²SCAN": 0.73}, {"member": "(-1/-2)", "HSE06": 0.7, "DD-r²SCAN": 0.73, "HISS": 0.76, "r²SCAN": 0.69}]}, {"quantity": "the classical barrier to capturing an electron, in eV, where the level is in the gap and the curves give one under 2.5", "methods_and_checks": ["DFT, in supercells of 120 to 224 sites, with the screened hybrid HSE06, r²SCAN with 1/ε∞ of exact exchange (DD-r²SCAN), the middle-range hybrid HISS and plain r²SCAN. Each has its own band edges and its own curves, along the line between the two charges' minima. A small v is a vacancy. These missed their lab check: half of 16 in HSE06 were 0.12 to 2.3 eV where the measured activation energy is under 0.09, so a high one doesn't show that the real capture is slow."], "members": [{"member": "(+3/+2)", "note": "HSE06's is over 2.5."}, {"member": "(+2/+1)", "note": "HSE06's is over 2.5."}, {"member": "(+1/0)", "note": "HSE06's, DD-r²SCAN's, HISS's and r²SCAN's rest on an extended curve."}, {"member": "(0/-1)"}, {"member": "(-1/-2)", "note": "DD-r²SCAN's and HISS's rest on an extended curve.", "HSE06": 0.01, "DD-r²SCAN": 0.02, "HISS": 0.01, "r²SCAN": 0.04}]}, {"quantity": "the classical barrier to capturing a hole, in eV, where the level is in the gap and the curves give one under 2.5", "methods_and_checks": ["DFT, in supercells of 120 to 224 sites, with the screened hybrid HSE06, r²SCAN with 1/ε∞ of exact exchange (DD-r²SCAN), the middle-range hybrid HISS and plain r²SCAN. Each has its own band edges and its own curves, along the line between the two charges' minima. A small v is a vacancy. These missed their lab check: half of 16 in HSE06 were 0.12 to 2.3 eV where the measured activation energy is under 0.09, so a high one doesn't show that the real capture is slow."], "members": [{"member": "(+3/+2)", "HSE06": 0.04, "DD-r²SCAN": 0.0, "HISS": 0.0}, {"member": "(+2/+1)", "HSE06": 0.0, "DD-r²SCAN": 0.07, "HISS": 0.03, "r²SCAN": 0.07}, {"member": "(+1/0)", "note": "HSE06's is over 2.5."}, {"member": "(0/-1)", "note": "HSE06's is over 2.5."}, {"member": "(-1/-2)", "note": "HSE06's is over 2.5."}]}]}